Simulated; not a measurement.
{"formula": "C2H16N4O18P2U2", "space_group": "P-1", "property": "magnetic ground state among collinear orders", "method": {"name": "r²SCAN+rVV10", "program": "dft", "known_error": "On compounds of Ce, Yb and the actinides in our tests, it told rightly whether a magnet has a net moment or is an antiferromagnet in 29 of 41, and gave moments to 30 of 43 that have no magnetic order."}, "notes": ["The values leave out spin–orbit coupling.", "Where empty 5f levels set the gap, that in r²SCAN+rVV10 can be far narrower than a hybrid functional's, and we haven't tested it against measurement.", "With spin–orbit coupling a gap in r²SCAN+rVV10 is usually too narrow, so it needn't be nearer the real one than the gap without."], "values": {"magnetic_order": "none", "kind_of_order_is_decided_in_this_method": true, "net_moment_μB_per_formula_unit": 0.0}, "structure": {"cell": {"a": 7.045, "b": 7.419, "c": 9.504, "alpha": 108.5, "beta": 99.3, "gamma": 102.04}, "sites": [["N", "2i", 0.0135, 0.2882, 0.1984], ["N", "2i", 0.3687, 0.2294, 0.9435], ["H", "2i", 0.2831, 0.2146, 1.0184], ["H", "2i", 0.2792, 0.2238, 0.8442], ["H", "2i", 0.3438, 0.4106, 0.5367], ["H", "2i", 0.3378, 0.6069, 0.0303], ["H", "2i", 0.4114, 0.0889, 0.2516], ["H", "2i", 0.3715, 0.8116, 0.7403], ["H", "2i", 0.4249, 0.1072, 0.9123], ["H", "2i", 0.4267, 0.556, 0.8629], ["U", "2i", 0.1491, 0.7256, 0.3252], ["C", "2i", 0.4664, 0.5838, 0.9847], ["P", "2i", 0.3227, 0.2347, 0.5663], ["O", "2i", 0.0421, 0.8902, 0.851], ["O", "2i", 0.0928, 0.7213, 0.134], ["O", "2i", 0.1021, 0.6045, 0.7618], ["O", "2i", 0.158, 0.2204, 0.6532], ["O", "2i", 0.1944, 0.3843, 0.2154], ["O", "2i", 0.1995, 0.7244, 0.5151], ["O", "2i", 0.2674, 0.0668, 0.4109], ["O", "2i", 0.481, 0.7509, 0.33], ["O", "2i", 0.5026, 0.1064, 0.1875]], "relaxed_in": "r²SCAN+rVV10", "starting_structure": "a measured one from the Crystallography Open Database"}, "ground_state": {"method": "r²SCAN+rVV10", "program": "dft", "energy_above_hull_meV_per_atom": 290}, "notes_on_the_results": {"notes": ["Its volume ends 5% smaller than in the measured structure from which it began. The calculation leaves out thermal and zero-point expansion.", "No moments survive from a start with parallel spins."]}}